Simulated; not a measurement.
{"formula": "MgSiAs2", "space_group": "I-42d", "property": "point defect", "of": {"defect": "O on As's site"}, "method": {"name": "HSE06 supercell at one k-point, with the atoms held where r²SCAN left them after a search in PBEsol, and corrected for its size", "program": "VASP 6.6.1, with our DFT code for the band gap and the permittivities, and pydefect 0.10.1 for the correction", "known_error": "Twenty donors' levels were 0.13 eV from measured ones on average, but the eight deeper than 0.1 eV were 0.3 off and the worst 1.2."}, "notes": ["Charges from +1 to −3 were calculated, in a supercell of 48 atoms whose images lie 10.8 Å apart. There, at one k-point, VASP relaxed 17 defect structures with PBEsol, and then, with r²SCAN, the best at each charge that the defect held. A relaxation stops, often at its first step in the second functional, once it is predicted to gain under 4 meV more in the first or 8 meV in the second, and that gain is counted. One that runs out of steps may have up to 50 meV left. The size correction (after Kumagai and Oba) uses a static permittivity of 10.7 to 11.0 by axis.", "Only the nearest neighbours are listed, so longer bonds may be left out.", "The remaining notes are on the crystal's structure and ground state.", "The gap in r²SCAN is typically 20 to 30% too narrow, by our tests."], "structure": {"cell": {"a": 5.917, "c": 10.686}, "sites": [["Mg", "4a", 0, 0, 0], ["Si", "4b", 0, 0, 0.5], ["As", "8d", 0.2865, 0.25, 0.125]], "relaxed_in": "r²SCAN", "starting_structure": "a calculated one from the Materials Project"}, "values": {"host_band_gap_eV": 1.81, "stable_charges": [1, 0, -1], "transition_levels": [{"charges": "+1/0", "above_valence_band_eV": 0.61, "below_conduction_band_eV": 1.19}, {"charges": "0/-1", "above_valence_band_eV": 1.1, "below_conduction_band_eV": 0.7}]}, "ground_state": {"method": "r²SCAN", "program": "our DFT code", "energy_above_hull_meV_per_atom": 0, "magnetic_order": "none"}, "notes_on_the_results": {"notes": ["VASP then ran HSE06 on three of the defect's structures and on the perfect cell, with the atoms held. Those are the states that were stable in r²SCAN or might become so, and the hybrid hasn't tested any other charge. The valence-band top is the perfect cell's highest level, moved by r²SCAN's step from its k-point to the true top, and the gap of 1.8 eV is HSE06's by our DFT code.", "As the Fermi level rises through the gap, the defect's charge goes from +1 to 0, then −1. (+1/0) lies 0.61 eV above the valence-band top and 1.19 eV below the conduction-band bottom. (0/−1) lies 1.10 eV above the valence-band top and 0.70 eV below the conduction-band bottom.", "Counting from the valence-band top, the study from r²SCAN's energies, in the same gap, has (+1/0) at 0.38 eV; (0/−1) at 1.08 eV.", "At a charge of +1, it has 2 Si at 1.73 Å, where As had 2 Si at 2.36 Å and 2 Mg at 2.62 Å, and lies 0.7 Å off the site. At a charge of 0, with one unpaired electron and 51% of the atoms' spin on one Si, it has 1 Si at 1.68 Å and 2 Mg at 2.04 to 2.06 Å, where As had 2 Si at 2.36 Å and 2 Mg at 2.62 Å, and lies 0.8 Å off the site. At a charge of −1, it has 1 Si at 1.66 Å and 2 Mg at 2.02 Å, where As had 2 Si at 2.36 Å and 2 Mg at 2.62 Å, and lies 1.0 Å off the site, and one Mg atom has moved 0.9 Å towards the defect's site."]}, "run_times": {"this_property": ["Our DFT code, r²SCAN single point (8 atoms, 75 k-points): 7 s on 4 vCPUs (Intel Xeon).", "Our DFT code, HSE06 single point with band energies (8 atoms, 75 k-points, bands at 3 k-points): 53 s on 16 vCPUs (Intel Xeon).", "Our DFT code, r²SCAN single point with band energies (8 atoms, 5×5×5 k-mesh, bands at 4 k-points): 11 s on 4 vCPUs (Intel Xeon).", "Our DFT code, r²SCAN DFPT Γ-point phonons, permittivity and Born charges with their ground state (8 atoms, 75 k-points, 144-point k-mesh for the field's response in a reduced basis): 3.8 min on 16 vCPUs (Intel Xeon).", "pydefect, finite-size charge corrections, 20 runs: 2 to 4 s each on 4 vCPUs, summing to 51 s.", "Its runs, timed or not, include those on the perfect crystal, and the semilocal search for the defect's structures."]}}